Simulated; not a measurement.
{"formula": "Cu4Au3Al", "space_group": "Immm", "property": "Bader charges", "method": {"name": "r²SCAN, with Bader's analysis of the density", "program": "our DFT code", "known_error": "In our tests on over 100 crystals, our DFT code's and VASP's mean charges of an element differed by 0.01 e in the median, and by about 0.3 e at most, in perchlorates, where our DFT code's match a calculation with all the electrons."}, "notes": ["Sites are numbered by element in the order of the structure's list, and are given only where an element's atoms differ by 0.05 e or more.", "A Bader charge is not an oxidation state: in a salt it's usually smaller, and in an alloy it also counts how the atoms share the space.", "Our own script averages the atoms' charges, and gives any maximum of the density on a bond between two like atoms of a non-metal or metalloid to those atoms.", "Electrons between the atoms, as in an electride, count as an atom's unless the density has a maximum there.", "The values leave out spin–orbit coupling."], "values": {"mean_charges_e": {"Cu": 0.2, "Au": -0.89, "Al": 1.85}, "charges_of_unlike_sites_e": {"Au1": -1.11, "Au2": -0.78}, "mean_basin_volumes_Å3": {"Cu": 11.5, "Au": 20.0, "Al": 6.8}}, "structure": {"cell": {"a": 3.633, "b": 3.97, "c": 15.635}, "sites": [["Cu", "4i", 0, 0, 0.246], ["Cu", "4j", 0.5, 0, 0.1331], ["Au", "2a", 0, 0, 0], ["Au", "4j", 0.5, 0, 0.3684], ["Al", "2c", 0.5, 0.5, 0]], "relaxed_in": "r²SCAN", "starting_structure": "a calculated one from the Alexandria database"}, "ground_state": {"method": "r²SCAN", "program": "our DFT code", "energy_above_hull_meV_per_atom": 14, "magnetic_order": "none"}, "run_times": {"this_property": ["Our DFT code, r²SCAN single point with Bader charges (8 atoms, 800 k-points): 39 s on 4 vCPUs (AMD EPYC)."]}}